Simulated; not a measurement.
{"formula": "ScTaIr2", "space_group": "Pm", "property": "electric field gradients and quadrupole couplings", "method": {"name": "r²SCAN", "program": "dft", "known_error": "These runs use's own PAW data, which differ from the ground state's."}, "notes": ["The gradients are for atoms at rest. Vzz is the tensor's principal value of largest size. A coupling is the size of eQVzz/h, for the isotope's tabulated quadrupole moment Q (Stone, IAEA, INDC(NDS)-0833, 2021). A site's number counts its element's sites in the structure's order.", "Spin–orbit coupling is left out, which can move the gradients at and beside Ta and Ir. In our tests it moved some heavy elements' by next to nothing, and Bi's in Bi₂Se₃ by over half."], "caution": "Some of these results are doubtful; see the notes after them.", "values": {"sites": {"Sc": {"Vzz_1e21_V_per_m2": 2.7, "asymmetry": 0.8, "isotope": "45Sc", "quadrupole_coupling_size_MHz": 14.3, "highest_NQR_line_MHz": 2.86}, "Ta": {"Vzz_1e21_V_per_m2": -4.62, "asymmetry": 0.5, "isotope": "181Ta", "quadrupole_coupling_size_MHz": 354, "highest_NQR_line_MHz": 74.0}, "Ir1": {"Vzz_1e21_V_per_m2": 17.2, "asymmetry": 0.19, "Vzz_axis": "at 19° to its shortest bond (to Sc)", "isotope": "191Ir", "quadrupole_coupling_size_MHz": 339, "highest_NQR_line_MHz": 171}, "Ir2": {"Vzz_1e21_V_per_m2": 12.1, "asymmetry": 0.28, "Vzz_axis": "along b", "isotope": "191Ir", "quadrupole_coupling_size_MHz": 238, "highest_NQR_line_MHz": 121}}}, "structure": {"cell": {"a": 2.971, "b": 4.578, "c": 4.856, "beta": 95.19}, "sites": [["Sc", "1a", 0, 0, 0], ["Ta", "1b", 0.103, 0.5, 0.5605], ["Ir", "1a", 0.5811, 0, 0.4763], ["Ir", "1b", 0.4983, 0.5, 0.0709]], "relaxed_in": "r²SCAN", "starting_structure": "a calculated one from the Alexandria database"}, "ground_state": {"method": "r²SCAN", "program": "dft", "energy_above_hull_meV_per_atom": 85, "magnetic_order": "none"}, "notes_on_the_results": {"notes": ["By Löwdin's projections in the DFT code, Ir1's d orbitals hold 8.02 electrons, and dxy + dx²−y² − (dxz + dyz)/2 − dz² is −0.20, with z along the axis of Vzz; Ir2's d orbitals hold 8.02 electrons, and dxy + dx²−y² − (dxz + dyz)/2 − dz² is −0.14, with z along the axis of Vzz. These counts move charge from anions to cations, so they compare only between sites with like neighbours, and to about 0.03 electron. A positive imbalance makes Vzz more positive, but uneven p orbitals, which aren't counted, often outweigh it.", "The gradient at Ir1 and Ir2 is less sure than the known error says.", "At Sc and Ta, a coarser mesh of k-points may change the gradient by up to a quarter, or by 0.04 × 10²¹ V/m² where it is small."]}, "run_times": {"this_property": ["r²SCAN single point with electric field gradients (4 atoms, 15,232 k-points): 1.9 min on 16 vCPUs (Intel Xeon).", "r²SCAN single point with electric field gradients on a coarser k-mesh as a check (4 atoms, 6,006 k-points): 2.9 min on 4 vCPUs (Intel Xeon).", "r²SCAN single point (4 atoms, 3,168 k-points): 38 s on 16 vCPUs (Intel Xeon).", "Together these used 51 vCPU-minutes."]}}